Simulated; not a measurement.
{"material": "amorphous SiO₂/largely crystalline HfO₂ with an oxide layer of 75% Ba and 25% Y", "family": "dipole layers between amorphous silica and largely crystalline hafnia", "design": {"dopant": "Ba", "codopant": "Y", "share": 25}, "added_cations_1e14_per_cm2": {"Ba": 5.44, "Y": 1.81}, "method": "Learned potentials made this structure. NEP89 quenched the two films, and PET-MAD relaxed them, and then, with every mass set to 25 u, melted the middle of the stack at 5000 K, held it at 3200 K for 4.5 ps, cooled it to 1400 K in 9 ps and then to 100 K, and relaxed it. r²SCAN at 500 eV (PAW, Γ point, dipole correction) then relaxed it for up to 12 steps, towards 0.12 eV/Å. Atoms tagged 0 stayed where the potentials put them, and those tagged 2 moved as one body. The undoped stacks' and crystalline oxides' values were calculated beforehand in the DFT code, with the same PAW files. A threshold shift is the vacuum step of a blank, which is the same stack with a layer of HfO₂, less this stack's.", "check_against_measurements": "This method missed its check: for six elements, differences between mean shifts were 0.32 V off, where 0.25 was allowed and predicting no change gives 0.44. That supports a large change's direction, and not its size. The other quantities are unchecked. No measured shift was compared for Ba. Measured with Y alone, in other stacks: −0.14 V for 0.1 nm of its oxide, and −0.22 V for 0.7 nm (Zheng et al., IEEE Transactions on Electron Devices, 2022).", "limits": "There is no silicon channel, gate metal or fixed charge, and the layer was put at the interface by hand. The potentials have no explicit long-range electrostatics. PET-MAD's energies favour large dipoles more than r²SCAN's do, so it probably exaggerates differences between layers. The slab's free faces can set its gap. The melt's height is fixed by an assumed volume for each oxide, which the added thickness mostly repeats.", "note": "This is one small glass. Its step scatters from glass to glass by 0.6 to 1.2 V, depending on the layer, so only the mean of many is a prediction. A state's shares are as the DFT code divides it among the atoms, and another division would give other shares.", "zero_of_the_shifts": "The blank only adds HfO₂ to HfO₂, which should shift nothing, yet its vacuum step lies 0.26 ± 0.05 V from that of the stack with no layer, for an unknown cause. So the zero of these shifts is unsure by about that much, and those from the blank were mostly more negative than the measured ones.", "threshold_shift_of_all_cells_V": {"mean": -1.22, "standard_error": 0.086, "cells": 128, "mean_from_the_stack_with_no_layer": -0.955}, "r2SCAN": {"vacuum_step_hafnia_less_silica_eV": -0.098, "slab_gap_eV": 4.483, "highest_filled_state_shares": {"Si": 0.0, "O": 0.94, "Hf": 0.03, "Ba": 0.02, "Y": 0.01}, "lowest_empty_state_shares": {"Si": 0.06, "O": 0.61, "Hf": 0.12, "Ba": 0.19, "Y": 0.03}, "threshold_shift_V": -1.442, "largest_force_left_eV_per_angstrom": 0.077, "dopants": {"Ba": {"effective_coordination_number": 5.63, "oxygen_bond_angstrom": 2.703, "share_of_its_oxygens_on_Si": 0.57, "share_of_its_oxygens_on_Hf": 0.43}, "Y": {"effective_coordination_number": 5.56, "oxygen_bond_angstrom": 2.278, "share_of_its_oxygens_on_Si": 0.75, "share_of_its_oxygens_on_Hf": 0.25}}, "Si_O_Si_bridges": 42, "oxygens_on_one_Si": 12, "O_O_bonds": 0}, "structure_from_the_learned_potentials": {"cell_angstrom": [10.5, 10.5, 30.0], "elements": "Si O Si O O O O Si Si Si O Si Si O O O O O Si O O O Si Si O O Si O O Si Si O Si O O O O O Si O O Si O O O O O Si Si O O O O Si Si O O O O O O Si Si O O O O Si O Si O O O Hf Hf O Hf Hf O Hf Hf O O O O O O O O O Hf Hf Hf O O O O O O O Hf Hf Hf Hf O O O O Hf O O O Hf O O Hf O O O O O Hf O O O O O Hf O O O O Hf O Hf Hf Hf Hf O O O O O Hf O Ba O O O Ba O Ba O Y Ba Ba Y O O Ba O", "tags": "11111001000011011001110101010110000100111000010100101100000111001011101122211121121121111122211112121112121211111212221211212212111211111211122111111111111111111", "positions_angstrom": [[6.47, 6.886, 9.787], [5.124, 5.93, 14.913], [1.762, 4.108, 10.65], [3.102, 0.589, 12.588], [7.33, 0.534, 9.993], [4.228, 0.771, 6.088], [3.615, 0.023, 8.443], [0.186, 6.556, 10.278], [8.544, 1.323, 6.204], [1.654, 8.799, 6.709], [7.317, 7.693, 6.186], [6.32, 3.353, 6.24], [8.145, 5.844, 11.812], [6.739, 8.302, 10.422], [10.498, 6.438, 8.63], [6.789, 5.769, 10.957], [9.185, 6.691, 10.923], [3.289, 8.769, 6.539], [4.272, 9.977, 7.058], [5.086, 7.473, 12.644], [0.596, 0.551, 12.297], [8.675, 2.846, 15.712], [1.027, 1.058, 5.92], [6.007, 3.032, 9.265], [3.034, 5.487, 8.105], [5.223, 1.898, 10.139], [7.544, 6.204, 6.828], [1.178, 7.645, 10.867], [8.376, 9.32, 8.069], [6.202, 1.0, 11.102], [8.014, 2.984, 11.418], [3.107, 3.1, 7.214], [0.102, 6.146, 7.05], [7.594, 2.522, 5.656], [7.888, 10.376, 5.788], [9.346, 2.093, 11.5], [9.104, 5.886, 6.521], [1.35, 9.315, 8.25], [1.98, 1.228, 11.708], [9.821, 0.045, 9.959], [0.526, 5.071, 10.959], [2.081, 4.222, 7.75], [1.308, 1.248, 7.525], [0.946, 4.78, 6.742], [2.177, 1.953, 5.142], [1.832, 2.874, 11.713], [8.712, 1.345, 7.849], [4.814, 7.42, 14.248], [7.343, 9.203, 6.789], [6.665, 4.953, 6.248], [7.485, 3.32, 9.923], [1.139, 9.95, 5.661], [5.631, 10.338, 11.986], [4.001, 5.439, 9.405], [8.544, 0.18, 8.973], [5.803, 9.532, 7.18], [6.145, 2.661, 7.719], [0.892, 7.412, 6.4], [7.179, 6.339, 8.407], [6.843, 2.13, 12.144], [1.533, 3.579, 9.137], [9.647, 0.477, 11.531], [2.012, 0.276, 8.637], [4.918, 3.121, 5.404], [3.107, 5.034, 10.702], [10.025, 1.533, 5.56], [1.974, 0.748, 10.151], [9.04, 6.655, 14.67], [5.133, 4.348, 9.261], [3.613, 2.255, 5.914], [4.806, 6.833, 9.523], [8.757, 9.999, 12.386], [2.019, 9.635, 23.01], [9.025, 7.964, 24.14], [0.286, 5.527, 22.532], [0.276, 6.247, 20.588], [9.002, 2.589, 21.901], [8.812, 2.522, 17.659], [9.034, 4.537, 23.037], [3.474, 4.814, 19.399], [5.581, 7.904, 20.319], [7.276, 6.718, 24.268], [3.61, 3.88, 17.607], [7.177, 1.05, 21.724], [5.523, 1.571, 23.714], [2.116, 6.472, 18.633], [0.274, 8.847, 20.706], [8.968, 9.672, 19.092], [1.666, 3.985, 19.494], [2.021, 1.545, 19.875], [3.766, 0.236, 23.547], [7.267, 0.235, 23.558], [5.522, 7.972, 24.133], [3.777, 8.857, 20.686], [3.728, 3.683, 21.264], [0.724, 4.212, 17.073], [5.437, 2.578, 15.861], [3.778, 9.158, 24.85], [10.473, 5.99, 14.314], [9.026, 1.567, 23.73], [0.243, 0.269, 19.709], [1.928, 2.483, 17.619], [3.732, 0.24, 19.704], [3.786, 5.53, 22.53], [3.843, 6.357, 20.611], [2.025, 1.571, 23.712], [7.333, 6.23, 20.646], [2.014, 7.065, 22.333], [7.226, 5.398, 18.814], [3.775, 1.079, 21.691], [8.978, 1.62, 20.001], [5.574, 9.706, 19.148], [1.969, 2.555, 21.804], [5.536, 4.544, 23.027], [9.034, 4.143, 18.919], [0.265, 0.233, 23.557], [5.516, 7.064, 22.328], [3.775, 6.716, 24.271], [7.21, 1.307, 17.929], [0.271, 9.153, 24.858], [7.306, 8.865, 20.793], [7.275, 0.295, 19.795], [7.265, 9.156, 24.858], [8.033, 6.631, 13.23], [2.035, 4.541, 23.028], [0.276, 6.713, 24.277], [7.279, 3.58, 21.488], [7.291, 5.528, 22.53], [0.234, 3.544, 21.592], [5.476, 1.708, 19.892], [1.99, 9.62, 19.105], [5.524, 9.636, 22.998], [5.392, 2.635, 17.888], [0.102, 1.476, 17.91], [0.226, 5.25, 18.751], [9.051, 7.847, 20.36], [5.533, 2.598, 21.848], [2.022, 7.967, 24.138], [3.762, 1.24, 17.851], [6.032, 6.996, 18.526], [0.312, 0.993, 21.685], [9.028, 7.06, 22.332], [9.019, 9.631, 23.012], [2.037, 7.846, 20.275], [8.12, 5.933, 15.77], [2.656, 5.728, 15.911], [8.416, 4.301, 12.286], [3.246, 7.857, 14.543], [5.49, 4.32, 19.312], [4.084, 0.6, 14.996], [9.179, 8.244, 14.892], [7.468, 8.548, 16.862], [9.037, 6.75, 18.624], [6.773, 4.203, 15.281], [0.807, 8.45, 13.372], [0.179, 3.276, 14.35], [6.969, 8.719, 12.676], [2.043, 2.143, 15.72], [5.873, 8.607, 14.771], [3.727, 8.784, 10.987], [7.004, 3.942, 17.399]]}, "structure_after_r2SCAN": {"cell_angstrom": [10.5, 10.5, 30.0], "elements": "Si O Si O O O O Si Si Si O Si Si O O O O O Si O O O Si Si O O Si O O Si Si O Si O O O O O Si O O Si O O O O O Si Si O O O O Si Si O O O O O O Si Si O O O O Si O Si O O O Hf Hf O Hf Hf O Hf Hf O O O O O O O O O Hf Hf Hf O O O O O O O Hf Hf Hf Hf O O O O Hf O O O Hf O O Hf O O O O O Hf O O O O O Hf O O O O Hf O Hf Hf Hf Hf O O O O O Hf O Ba O O O Ba O Ba O Y Ba Ba Y O O Ba O", "tags": "11111001000011011001110101010110000100111000010100101100000111001011101122211121121121111122211112121112121211111212221211212212111211111211122111111111111111111", "positions_angstrom": [[6.459, 6.93, 9.77], [4.801, 6.149, 14.827], [1.752, 4.172, 10.639], [3.125, 0.687, 12.502], [7.313, 0.566, 9.944], [4.228, 0.771, 6.088], [3.615, 0.023, 8.443], [0.138, 6.608, 10.284], [8.544, 1.323, 6.204], [1.654, 8.799, 6.709], [7.317, 7.693, 6.186], [6.32, 3.353, 6.24], [8.057, 5.865, 11.802], [6.824, 8.31, 10.42], [10.498, 6.438, 8.63], [6.743, 5.768, 10.901], [9.171, 6.749, 11.038], [3.289, 8.769, 6.539], [4.272, 9.977, 7.058], [5.063, 7.519, 12.53], [0.591, 0.616, 12.257], [8.291, 3.137, 15.452], [1.027, 1.058, 5.92], [5.99, 3.077, 9.247], [3.034, 5.487, 8.105], [5.21, 1.953, 10.126], [7.544, 6.204, 6.828], [1.107, 7.727, 10.841], [8.376, 9.32, 8.069], [6.195, 1.03, 11.058], [8.026, 3.016, 11.327], [3.107, 3.1, 7.214], [0.102, 6.146, 7.05], [7.594, 2.522, 5.656], [7.888, 10.376, 5.788], [9.376, 2.158, 11.37], [9.104, 5.886, 6.521], [1.35, 9.315, 8.25], [1.967, 1.308, 11.673], [9.83, 0.044, 9.936], [0.521, 5.137, 10.966], [2.081, 4.222, 7.75], [1.308, 1.248, 7.525], [0.946, 4.78, 6.742], [2.177, 1.953, 5.142], [1.812, 2.947, 11.701], [8.712, 1.345, 7.849], [4.58, 7.596, 14.08], [7.343, 9.203, 6.789], [6.665, 4.953, 6.248], [7.482, 3.371, 9.852], [1.139, 9.95, 5.661], [5.614, 10.364, 11.917], [4.005, 5.491, 9.398], [8.544, 0.18, 8.973], [5.803, 9.532, 7.18], [6.145, 2.661, 7.719], [0.892, 7.412, 6.4], [7.179, 6.339, 8.407], [6.881, 2.154, 12.074], [1.515, 3.616, 9.139], [9.65, 0.549, 11.482], [2.012, 0.276, 8.637], [4.918, 3.121, 5.404], [3.107, 5.086, 10.694], [10.025, 1.533, 5.56], [1.948, 0.822, 10.118], [8.639, 6.831, 14.699], [5.124, 4.395, 9.22], [3.613, 2.255, 5.914], [4.797, 6.896, 9.497], [8.73, 10.112, 12.345], [1.566, 10.013, 22.657], [8.572, 8.342, 23.787], [-0.167, 5.905, 22.179], [-0.154, 6.618, 20.234], [8.539, 2.978, 21.567], [8.378, 2.842, 17.427], [8.582, 4.916, 22.684], [3.051, 5.169, 19.072], [5.156, 8.257, 19.966], [6.823, 7.097, 23.915], [3.135, 4.125, 17.321], [6.743, 1.448, 21.393], [5.07, 1.95, 23.361], [1.703, 6.799, 18.253], [-0.141, 9.205, 20.388], [8.544, 10.05, 18.816], [1.233, 4.366, 19.277], [1.582, 1.906, 19.5], [3.313, 0.614, 23.194], [6.814, 0.614, 23.206], [5.07, 8.35, 23.78], [3.331, 9.213, 20.354], [3.307, 4.062, 20.92], [0.364, 4.428, 16.798], [5.03, 2.923, 15.569], [3.325, 9.536, 24.497], [10.131, 6.262, 14.461], [8.573, 1.946, 23.377], [-0.188, 0.601, 19.388], [1.517, 2.714, 17.339], [3.305, 0.582, 19.399], [3.333, 5.909, 22.177], [3.392, 6.735, 20.258], [1.572, 1.95, 23.359], [6.898, 6.575, 20.242], [1.561, 7.443, 21.98], [6.878, 5.846, 18.332], [3.323, 1.459, 21.342], [8.506, 2.032, 19.633], [5.13, 10.085, 18.853], [1.509, 2.956, 21.431], [5.083, 4.922, 22.674], [8.639, 4.541, 18.585], [-0.188, 0.612, 23.204], [5.063, 7.442, 21.975], [3.322, 7.095, 23.918], [6.783, 1.576, 17.595], [-0.182, 9.532, 24.506], [6.864, 9.232, 20.466], [6.827, 0.668, 19.498], [6.812, 9.535, 24.506], [7.726, 6.495, 13.259], [1.582, 4.92, 22.676], [-0.177, 7.091, 23.924], [6.819, 3.968, 21.157], [6.838, 5.906, 22.177], [-0.232, 3.922, 21.27], [5.058, 2.11, 19.573], [1.555, 9.969, 18.759], [5.072, 10.015, 22.645], [4.969, 3.006, 17.608], [-0.346, 1.741, 17.589], [-0.158, 5.586, 18.421], [8.625, 8.216, 20.034], [5.087, 2.99, 21.534], [1.569, 8.345, 23.786], [3.386, 1.526, 17.554], [5.651, 7.448, 18.147], [-0.146, 1.378, 21.326], [8.576, 7.439, 21.979], [8.566, 10.009, 22.66], [1.608, 8.193, 19.924], [7.698, 6.23, 15.86], [2.294, 5.972, 15.639], [8.43, 4.326, 12.188], [2.984, 8.029, 14.148], [5.055, 4.772, 18.886], [3.802, 0.754, 14.96], [8.609, 8.445, 14.592], [7.108, 9.084, 16.668], [8.662, 7.164, 18.287], [6.423, 4.45, 15.018], [0.479, 8.565, 13.3], [-0.135, 3.45, 14.189], [6.923, 8.796, 12.712], [1.643, 2.23, 15.471], [5.542, 8.832, 14.632], [3.611, 8.84, 11.042], [6.629, 4.186, 17.148]]}, "run_times": ["melt and quench of 2 cells with the learned potential PET-MAD, 64 runs (161 atoms): 1,936 to 6,638 s each on 4 vCPUs (AMD EPYC, Intel Xeon).", "r²SCAN relaxation, 128 runs (161 atoms): 107 to 960 s each on 16 vCPUs (AMD EPYC, Intel Xeon).", "HSE06 single point, 4 runs (161 atoms): 423 to 945 s each on 16 vCPUs (AMD EPYC, Intel Xeon)."]}